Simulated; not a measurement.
{"formula": "NdTaO4", "space_group": "C2/c", "property": "dielectric response", "method": {"name": "r²SCAN perturbation theory, at 0 K", "program": "our DFT code", "known_error": "In our tests against measurements, in r²SCAN, electronic permittivities under 5, in transition metals' compounds, were typically 10% off (4 crystals), and static ones under 20 were 4% off (85, mostly measured at room temperature); in oxides with 4f in the core, three electronic ones were within 7% and four static ones under 30 were 1 to 22% off."}, "notes": ["The indices and the reflectance, at normal incidence, hold well below the gap and above the vibrations, and the polarisability is by Clausius and Mossotti's relation. A single permittivity is a mean over directions, and the single index and the reflectance follow from the mean electronic permittivity. The principal indices are listed lowest first, and the birefringence is their spread.", "Tensors have x along a and y in the plane of a and b, and a Born tensor is that of the atom at its site's listed position, with a row for each direction of the field. An element's sites are numbered in the structure's order.", "The listed frequencies are harmonic, at Γ and transverse, with each degenerate set given once. Stability away from Γ wasn't calculated.", "The values leave out spin–orbit coupling.", "The remaining notes are on the crystal's structure and ground state.", "Nd is calculated as trivalent, with its 4f electrons held in the core, so their moment and levels are left out. Its PAW file is pslibrary's, regenerated with an added f projector that was set by agreement with VASP.", "The gap in r²SCAN is usually too narrow, but the 4f levels that are left out, above all Pr's and Tb's, can really lie inside a wide gap, and make the real one narrower still.", "The ground state's values with spin–orbit coupling are our DFT code's without it, plus the changes that VASP finds in r²SCAN, since our DFT code can't add it with our PAW files that hold 4f electrons in the core."], "values": {"static_permittivity": 20.0, "electronic_permittivity": 4.28, "ionic_permittivity": 15.7, "refractive_index": 2.07, "principal_refractive_indices": [2.032, 2.036, 2.136], "birefringence": 0.104, "reflectance_below_the_gap": 0.121, "electronic_polarisability_Å3_per_formula_unit": 9.94, "static_permittivity_tensor": [[28.4, 0, -9.6], [0, 12.4, 0], [-9.6, 0, 19.1]], "electronic_permittivity_tensor": [[4.43, 0, -0.19], [0, 4.13, 0], [-0.19, 0, 4.27]], "born_charges_e": [{"site": "Nd", "mean": 4.31, "tensor": [[4.57, 0, 0.1], [0, 4.01, 0], [0.45, 0, 4.34]]}, {"site": "Ta", "mean": 5.44, "tensor": [[5.71, 0, -0.84], [0, 5.24, 0], [-1.25, 0, 5.38]]}, {"site": "O1", "mean": -2.43, "tensor": [[-3.25, 1.0, 0.37], [0.93, -2.56, -0.6], [0.41, -0.57, -1.49]]}, {"site": "O2", "mean": -2.44, "tensor": [[-1.89, 0.14, 0], [0.1, -2.07, -0.51], [-0.01, -0.6, -3.37]]}], "infrared_active_frequencies_cm-1": [133, 145, 166, 172, 201, 255, 271, 339, 380, 430, 527, 555, 636, 656, 799], "permittivity_that_each_adds": [7.75, 0.27, 0.74, 1.61, 0.25, 1.59, 0.01, 0.63, 0.43, 0.48, 0.02, 0.93, 0.34, 0.6, 0.04], "other_optical_frequencies_cm-1": [104, 105, 130, 170, 182, 186, 231, 305, 325, 343, 348, 410, 429, 464, 643, 655, 685, 816], "highest_polar_longitudinal_frequency_cm-1": 831}, "structure": {"cell": {"a": 7.175, "b": 11.302, "c": 5.135, "beta": 130.03}, "sites": [["Nd", "4e", 0, 0.1316, 0.25], ["Ta", "4e", 0, 0.5995, 0.25], ["O", "8f", 0.15, 0.294, 0.6602], ["O", "8f", 0.2356, 0.4684, 0.1993]], "relaxed_in": "r²SCAN", "starting_structure": "a measured one from the Crystallography Open Database"}, "measured": ["The measured static permittivity is 18.7, at room temperature, by infrared reflectivity, on a polycrystal (Dias et al., Journal of Alloys and Compounds, 2017).", "The measured electronic permittivity is 4.57, at room temperature, by infrared reflectivity, on a polycrystal (Dias et al., Journal of Alloys and Compounds, 2017).", "A static permittivity can change greatly with temperature where a phonon is soft."], "ground_state": {"method": "r²SCAN", "program": "our DFT code", "energy_above_hull_meV_per_atom": 0, "magnetic_order_without_4f_moments": "none"}, "notes_on_the_results": {"notes": ["Of the 15.7 that the ions add to the mean permittivity, 7.75 comes from the vibration at 133 cm⁻¹ (kinetic energy 83% O and 15% Ta), 1.61 from that at 172 cm⁻¹ (62% O and 31% Nd) and 1.59 from that at 255 cm⁻¹ (92% O). The polar vibrations' mean frequency, weighted by what each adds and taken over inverse squares, is 164 cm⁻¹.", "The lowest optical vibration's kinetic energy is 66% Ta, 21% Nd and 13% O, and the highest one's 98% O.", "The structure's symmetry forbids piezoelectricity."]}, "run_times": {"this_property": ["Our DFT code, r²SCAN DFPT Γ-point phonons, permittivity and Born charges with their ground state (12 atoms, 60 k-points, 96-point k-mesh for the field's response in a reduced basis, 672-point k-mesh for the sum of the electric susceptibility): 4.5 min on 16 vCPUs (AMD EPYC)."]}}